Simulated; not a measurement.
{"formula": "TaV4Ga3", "space_group": "Immm", "property": "magnetocrystalline anisotropy and orbital moments", "method": {"name": "r²SCAN with spin–orbit coupling, in the projected form, by second variation, summed by tetrahedra", "program": "dft", "known_error": "On 20 ferromagnetic metals in our tests, given their measured structures and orders, it had the measured easy direction for 16 and the anisotropy constant within a factor of two for 10, but another order can reverse its sign. r²SCAN has no unique form for spins that can tilt. On 60 random magnets with small cells, in the DFT code but with smearing, older PAW data and coarser k-meshes, the spin–orbit part in its multicollinear form, which we trust less, differed from the projected form's by a median of 21%, and had the other sign for 6. In the projected form, second variation came within 10% of self-consistent runs for 56 of the 58 of those that had both."}, "notes": ["With so heavy an element, second variation can be a third off a self-consistent result.", "The anisotropy is for 0 K, and includes the dipolar energy. We haven't tested the orbital moments against measurements."], "caution": "The crystal's structure or ground state is in some doubt; see the notes after the results.", "structure": {"cell": {"a": 3.458, "b": 4.114, "c": 16.133}, "sites": [["Ta", "2a", 0, 0, 0], ["V", "4i", 0, 0, 0.2421], ["V", "4j", 0.5, 0, 0.127], ["Ga", "2c", 0.5, 0.5, 0], ["Ga", "4j", 0.5, 0, 0.3659]], "relaxed_in": "r²SCAN", "starting_structure": "a calculated one from the Alexandria database"}, "values": {"anisotropy_constant_MJ_per_m3": 0.028, "anisotropy_energy_meV_per_magnetic_atom": 0.01, "easy_axis": "[4 0 −1]", "hard_axis": "[1 0 0.19]", "direction_is_clear_of_the_k_point_error": true, "orbital_moments_μB": {"spins along [4 0 −1]": {"Ta": 0.006, "V2": -0.021}, "spins along b": {"Ta": -0.001, "V2": -0.014}}}, "ground_state": {"method": "r²SCAN", "program": "dft", "energy_above_hull_meV_per_atom": 89, "magnetic_order": "antiferromagnetic"}, "notes_on_the_results": {"notes": ["In the calculated order, spins are opposed in all of the V2–V2 pairs at 3.46 Å and in all at 4.10 Å. An element's sites are numbered as they come in the structure. The real crystal's pattern can be another.", "Spin–orbit coupling is added to the collinear state by second variation. In r²SCAN the spin moments within atomic spheres are V1 ±0.05, V2 ±0.62 μB.", "The easiest direction is [4 0 −1]. Spins along b cost 0.0101 meV per magnetic atom more, and along [1 0 0.19], the hardest, 0.0125. The barrier between the first two is K = 0.0281 MJ/m³, to within about 0.0083 from the k-points and how they are summed. The order has less symmetry than the crystal, and this is for the domain whose spins are reversed by the shortest step along [1 1 −1] and kept by that along [111].", "In meV per magnetic atom, the energy along b less that along [4 0 −1] is made of +0.0088 from spin–orbit coupling in second variation with smearing, +0.0030 from removing the smearing and −0.0017 from the dipolar fields between the atoms (without a sample's shape). Half the change in each element's spin–orbit energy is Ta +0.0046, V +0.0058, Ga −0.0058. That splits what two elements cause together equally between them, and would add up to the first part if second order were exact. Here the shares add up to +0.0046, which is far from it, so they are at best a rough guide to which element causes the anisotropy.", "Orbital moments are means over a site's atoms, projected on orthogonalised (Löwdin) atomic orbitals, in second variation, and positive where parallel to the atom's spin.", "The dipolar part is summed over the spin density of the run without spin–orbit coupling. It leaves out each atom's field on itself, taking an atom to be all the points that lie nearest to it. With touching spheres as the atoms, it would be −0.0021 meV per magnetic atom, in place of −0.0017.", "In its projected form, r²SCAN sees the spin density only along the direction that is being tested, so a tilt of the spins away from that direction has no exchange field.", "By the DFT code's own check, second variation's spin–orbit part may be off even in sign, through terms of higher order in the coupling or too coarse a k-mesh.", "The finest k-mesh has 1,600 points. The directions' energies are summed on it by tetrahedra, which have no smearing but converge more slowly with the k-mesh. The density, the spin and orbital moments and the elements' shares have a Gaussian smearing of 0.1 eV. The PAW data and the cutoff, of 429 eV, are the defaults of the DFT code.", "The remaining notes are on the crystal's structure and ground state.", "Only some starts reach its moments, and DFT often gives such a metal moments that the real one lacks, so this one's may not be real."]}, "run_times": {"this_property": ["r²SCAN single point (16 atoms, 200 k-points, spin-polarised): 59 s on 8 vCPUs (Intel Xeon).", "NumPy and SciPy, dipolar sum over the spin density: 8 s on 8 vCPUs (Intel Xeon).", "r²SCAN single point with force-theorem magnetic anisotropy, continued from the converged state (16 atoms, 200 k-points, 1,600-point k-mesh for the non-self-consistent bands, spin-polarised): 13 min on 8 vCPUs (Intel Xeon).", "Together these used 1.8 vCPU-hours."]}}